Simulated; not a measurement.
{"series": "surface segregation, as the face changes (dopant: Al; crystal: Ge; cover: H)", "what_changes": "the face", "about": "These values are gathered from the members' own records, and the series may have further members that aren't given here. A pair of members is compared in the methods that have both. The methods disagree on it if two put it in opposite orders, each by more than any stated margin, and it's otherwise too close to tell if one is within that margin. Signs are counted likewise. A percentage is null where the mean size is within the margin. Agreement between methods doesn't show that they're right.", "quantities": [{"quantity": "the segregation energy from a deep layer to the lowest site in the outermost layer of the atoms that it replaces, with any cover left in place, in eV", "methods_and_checks": ["Plane-wave PAW DFT on slabs in the DFT code, with no zero-point terms. The structures were relaxed with r²SCAN+rVV10, and any other method is a single point on those. This sort of step missed our check against measurements. Against 6 measured segregation enthalpies on Si(001) and Ge(001), r²SCAN+rVV10 was off by 0.29 eV on average (53% of their mean size), and too low in 4. On the same structures the error was 0.30 eV (53%) in HSE06-D3(BJ), 0.26 eV (47%) in rev-vdW-DF2, 0.28 eV (51%) in RPBE. Of 9 differences over 0.3 eV between those cases, r²SCAN+rVV10 had the right sign in 8, and was off by 0.39 eV (72%) on average. The references are all one laboratory's, from growth that may not have reached equilibrium, and no compound was checked. RPBE has no dispersion term, so can put a state that dispersion binds, as it does a large adsorbed molecule, far too high. The methods' agreement is therefore also counted without it. "], "members": [{"member": "(001)-2×1, in a cell of four dimers", "r²SCAN+rVV10": 0.08, "HSE06-D3(BJ)": 0.09, "rev-vdW-DF2": 0.03, "RPBE": 0.03}, {"member": "(110)", "r²SCAN+rVV10": 0.16, "HSE06-D3(BJ)": 0.2, "rev-vdW-DF2": 0.08, "RPBE": 0.12}, {"member": "(111)", "r²SCAN+rVV10": 0.12, "HSE06-D3(BJ)": 0.14, "rev-vdW-DF2": 0.09, "RPBE": 0.12}], "agreement": {"margin": 0.03, "all methods but RPBE": {"on_each_member's_sign": {"agree": 2, "disagree": 0, "too_close_to_tell": 1}, "on_each_pair's_order": {"agree": 2, "disagree": 0, "too_close_to_tell": 1}}, "all methods": {"on_each_member's_sign": {"agree": 2, "disagree": 0, "too_close_to_tell": 1}, "on_each_pair's_order": {"agree": 2, "disagree": 0, "too_close_to_tell": 1}}, "HSE06-D3(BJ) against r²SCAN+rVV10": {"on_each_member's_sign": {"agree": 3, "disagree": 0}, "on_each_pair's_order": {"agree": 3, "disagree": 0}, "mean_difference": 0.0233, "mean_absolute_difference_as_percent_of_the_mean_size": 19.4, "mean_absolute_difference_in_changes_between_members_as_percent_of_their_mean_size": 37.5}, "rev-vdW-DF2 against r²SCAN+rVV10": {"on_each_member's_sign": {"agree": 2, "disagree": 0, "too_close_to_tell": 1}, "on_each_pair's_order": {"agree": 2, "disagree": 0, "too_close_to_tell": 1}, "mean_difference": -0.0533, "mean_absolute_difference_as_percent_of_the_mean_size": 44.4, "mean_absolute_difference_in_changes_between_members_as_percent_of_their_mean_size": 62.5}, "RPBE against r²SCAN+rVV10": {"on_each_member's_sign": {"agree": 2, "disagree": 0, "too_close_to_tell": 1}, "on_each_pair's_order": {"agree": 2, "disagree": 0, "too_close_to_tell": 1}, "mean_difference": -0.03, "mean_absolute_difference_as_percent_of_the_mean_size": 25.0, "mean_absolute_difference_in_changes_between_members_as_percent_of_their_mean_size": 62.5}}}, {"quantity": "the segregation energy from a deep layer to the lowest site in the second outermost layer of the atoms that it replaces, with any cover left in place, in eV", "methods_and_checks": ["Plane-wave PAW DFT on slabs in the DFT code, with no zero-point terms. The structures were relaxed with r²SCAN+rVV10, and any other method is a single point on those. This sort of step missed our check against measurements. Against 6 measured segregation enthalpies on Si(001) and Ge(001), r²SCAN+rVV10 was off by 0.29 eV on average (53% of their mean size), and too low in 4. On the same structures the error was 0.30 eV (53%) in HSE06-D3(BJ), 0.26 eV (47%) in rev-vdW-DF2, 0.28 eV (51%) in RPBE. Of 9 differences over 0.3 eV between those cases, r²SCAN+rVV10 had the right sign in 8, and was off by 0.39 eV (72%) on average. The references are all one laboratory's, from growth that may not have reached equilibrium, and no compound was checked. RPBE has no dispersion term, so can put a state that dispersion binds, as it does a large adsorbed molecule, far too high. The methods' agreement is therefore also counted without it. "], "members": [{"member": "(001)-2×1, in a cell of four dimers", "r²SCAN+rVV10": 0.09, "HSE06-D3(BJ)": 0.09, "rev-vdW-DF2": 0.09, "RPBE": 0.08}, {"member": "(110)", "r²SCAN+rVV10": 0.06, "HSE06-D3(BJ)": 0.07, "rev-vdW-DF2": 0.06, "RPBE": 0.06}, {"member": "(111)", "r²SCAN+rVV10": 0.07, "HSE06-D3(BJ)": 0.09, "rev-vdW-DF2": 0.06, "RPBE": 0.07}], "agreement": {"margin": 0.03, "all methods but RPBE": {"on_each_member's_sign": {"agree": 3, "disagree": 0}, "on_each_pair's_order": {"agree": 0, "disagree": 0, "too_close_to_tell": 3}}, "all methods": {"on_each_member's_sign": {"agree": 3, "disagree": 0}, "on_each_pair's_order": {"agree": 0, "disagree": 0, "too_close_to_tell": 3}}, "HSE06-D3(BJ) against r²SCAN+rVV10": {"on_each_member's_sign": {"agree": 3, "disagree": 0}, "on_each_pair's_order": {"agree": 0, "disagree": 0, "too_close_to_tell": 3}, "mean_difference": 0.01, "mean_absolute_difference_as_percent_of_the_mean_size": 13.6, "mean_absolute_difference_in_changes_between_members_as_percent_of_their_mean_size": null}, "rev-vdW-DF2 against r²SCAN+rVV10": {"on_each_member's_sign": {"agree": 3, "disagree": 0}, "on_each_pair's_order": {"agree": 0, "disagree": 0, "too_close_to_tell": 3}, "mean_difference": -0.00333, "mean_absolute_difference_as_percent_of_the_mean_size": 4.5, "mean_absolute_difference_in_changes_between_members_as_percent_of_their_mean_size": null}, "RPBE against r²SCAN+rVV10": {"on_each_member's_sign": {"agree": 3, "disagree": 0}, "on_each_pair's_order": {"agree": 0, "disagree": 0, "too_close_to_tell": 3}, "mean_difference": -0.00333, "mean_absolute_difference_as_percent_of_the_mean_size": 4.5, "mean_absolute_difference_in_changes_between_members_as_percent_of_their_mean_size": null}}}, {"quantity": "the segregation energy from a deep layer to a bare top site, whose covering atom goes to the gas as half a molecule, in eV", "methods_and_checks": ["Plane-wave PAW DFT on slabs in the DFT code, with no zero-point terms. The structures were relaxed with r²SCAN+rVV10, and any other method is a single point on those. This sort of step missed our check against measurements. Against 6 measured segregation enthalpies on Si(001) and Ge(001), r²SCAN+rVV10 was off by 0.29 eV on average (53% of their mean size), and too low in 4. On the same structures the error was 0.30 eV (53%) in HSE06-D3(BJ), 0.26 eV (47%) in rev-vdW-DF2, 0.28 eV (51%) in RPBE. Of 9 differences over 0.3 eV between those cases, r²SCAN+rVV10 had the right sign in 8, and was off by 0.39 eV (72%) on average. The references are all one laboratory's, from growth that may not have reached equilibrium, and no compound was checked. RPBE has no dispersion term, so can put a state that dispersion binds, as it does a large adsorbed molecule, far too high. The methods' agreement is therefore also counted without it. "], "members": [{"member": "(001)-2×1, in a cell of four dimers", "r²SCAN+rVV10": 0.31, "HSE06-D3(BJ)": 0.09, "rev-vdW-DF2": 0.43, "RPBE": 0.42}, {"member": "(110)", "r²SCAN+rVV10": 0.2, "HSE06-D3(BJ)": 0.03, "rev-vdW-DF2": 0.27, "RPBE": 0.25}, {"member": "(111)", "r²SCAN+rVV10": 0.39, "HSE06-D3(BJ)": 0.19, "rev-vdW-DF2": 0.5, "RPBE": 0.51}], "agreement": {"margin": 0.03, "all methods but RPBE": {"on_each_member's_sign": {"agree": 2, "disagree": 0, "too_close_to_tell": 1}, "on_each_pair's_order": {"agree": 3, "disagree": 0}}, "all methods": {"on_each_member's_sign": {"agree": 2, "disagree": 0, "too_close_to_tell": 1}, "on_each_pair's_order": {"agree": 3, "disagree": 0}}, "HSE06-D3(BJ) against r²SCAN+rVV10": {"on_each_member's_sign": {"agree": 2, "disagree": 0, "too_close_to_tell": 1}, "on_each_pair's_order": {"agree": 3, "disagree": 0}, "mean_difference": -0.197, "mean_absolute_difference_as_percent_of_the_mean_size": 65.6, "mean_absolute_difference_in_changes_between_members_as_percent_of_their_mean_size": 26.3}, "rev-vdW-DF2 against r²SCAN+rVV10": {"on_each_member's_sign": {"agree": 3, "disagree": 0}, "on_each_pair's_order": {"agree": 3, "disagree": 0}, "mean_difference": 0.1, "mean_absolute_difference_as_percent_of_the_mean_size": 33.3, "mean_absolute_difference_in_changes_between_members_as_percent_of_their_mean_size": 26.3}, "RPBE against r²SCAN+rVV10": {"on_each_member's_sign": {"agree": 3, "disagree": 0}, "on_each_pair's_order": {"agree": 3, "disagree": 0}, "mean_difference": 0.0933, "mean_absolute_difference_as_percent_of_the_mean_size": 31.1, "mean_absolute_difference_in_changes_between_members_as_percent_of_their_mean_size": 36.8}}}]}